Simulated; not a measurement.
{"formula": "LaCrAs2", "space_group": "R-3m", "property": "Bader charges", "method": {"name": "r²SCAN, with Bader's analysis of the density", "program": "our DFT code", "known_error": "In our tests on over 100 crystals, our DFT code's and VASP's mean charges of an element differed by 0.01 e in the median, and by about 0.3 e at most, in perchlorates, where our DFT code's match a calculation with all the electrons."}, "notes": ["A Bader charge is not an oxidation state: in a salt it's usually smaller, and in an alloy it also counts how the atoms share the space.", "Our own script averages the atoms' charges, and gives any maximum of the density on a bond between two like atoms of a non-metal or metalloid to those atoms.", "Electrons between the atoms, as in an electride, count as an atom's unless the density has a maximum there.", "The remaining notes are on the crystal's structure and ground state.", "r²SCAN puts the magnetic metals Cr, Fe and Co too low in energy beside many of their compounds, so one that has been made can seem unstable, most of all where that element is among its competing phases.", "r²SCAN can give a metal moments that are too large, or that the real one lacks, and can choose the wrong order."], "values": {"mean_charges_e": {"La": 1.58, "Cr": 1.0, "As": -1.29}, "mean_basin_volumes_Å3": {"La": 21.9, "Cr": 12.6, "As": 27.2}}, "structure": {"cell": {"a": 4.074, "c": 18.558}, "sites": [["La", "3a", 0, 0, 0], ["Cr", "3b", 0, 0, 0.5], ["As", "6c", 0, 0, 0.232]], "relaxed_in": "r²SCAN", "starting_structure": "a calculated one from the Alexandria database"}, "ground_state": {"method": "r²SCAN", "program": "our DFT code", "energy_above_hull_meV_per_atom": 89, "magnetic_order": "antiferromagnetic"}, "run_times": {"this_property": ["Our DFT code, r²SCAN single point with Bader charges (8 atoms, 1,352 k-points, spin-polarised): 35 s on 16 vCPUs (Intel Xeon)."]}}